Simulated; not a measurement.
{"formula": "HfZrO4", "space_group": "Cmmm", "property": "lattice thermal conductivity", "of": {"temperature_K": 300}, "method": {"name": "the phonons' Boltzmann equation with three-phonon, four-phonon and isotope scattering, and wave-like tunnelling between branches, on forces from r²SCAN", "program": "The DFT code, phono3py 4.13 and FourPhonon 1.3, with our own scripts for the force constants", "known_error": "In our test of r²SCAN near 300 K on 44 crystals that are bonded in three dimensions, it lay typically 13% above single crystals' measured values and 50% above polycrystals', and one in ten was off by a factor of 2."}, "notes": ["Hf and Zr are ordered here on sites with like surroundings, over which a real sample may mix them at random. The conductivity is the ordered model's. Scattering by disorder is left out, so the disordered alloy's may be several times lower, above all where it mixes unlike masses.", "The conductivity is a mean over directions, for the perfect lattice as it is at 0 K, whether or not that survives to this temperature.", "The force constants were fitted to the forces in 156 randomly displaced supercells, with Born charges found by perturbation theory with r²SCAN.", "The strongest bonds set the cubic forces' share, which says little of a loosely held atom.", "The carriers' medians are weighted by the heat that each mode carries, and that of the free path needn't be the product of the other two. These medians follow whichever modes still carry the heat, so more scattering can raise them.", "Branches are counted from the lowest at each wavevector.", "The phonons' mesh has 1,666 wavevectors, and a listed mode's share of the heat is that of all its equivalent wavevectors together. The modes nearest Γ also stand for the longer waves that the mesh misses, so their shares, and those of the lowest frequencies, depend on the mesh.", "Tunnelling between branches is in the conductivity, and is left out of the shares of the heat and of the medians. Tunnelling isn't calculated again for any figure in grains, with one isotope or without four-phonon scattering.", "The grains' walls are taken to scatter every phonon.", "Wavevectors q are in the reciprocal axes of the conventional cell.", "The values leave out spin–orbit coupling.", "The remaining notes are on the crystal's structure and ground state.", "The gap in r²SCAN is typically 20 to 30% too narrow, by our tests."], "caution": "The crystal's structure or ground state is in some doubt; see the notes after the results.", "structure": {"cell": {"a": 6.856, "b": 6.871, "c": 3.239}, "sites": [["Hf", "2a", 0, 0, 0], ["Zr", "2c", 0.5, 0, 0.5], ["O", "4g", 0.3043, 0, 0], ["O", "4j", 0, 0.1935, 0.5]], "relaxed_in": "r²SCAN", "starting_structure": "a calculated one from the Materials Project"}, "values": {"conductivity_W_per_m_K": 20, "conductivity_by_axis_W_per_m_K": {"a": 15, "b": 17, "c": 28}, "isotopically_pure_conductivity_W_per_m_K": 20, "conductivity_in_100_nm_grains_W_per_m_K": 12, "lattice_thermal_diffusivity_mm2_per_s": 7.9, "isochoric_heat_capacity_MJ_per_m3_K": 2.52, "heat_carriers": {"median_free_path_nm": 36, "median_speed_km_per_s": 3.5, "median_lifetime_ps": 9.6, "percent_of_heat_capacity_that_carries_half_the_heat": 2.2}, "frequency_below_which_heat_is_carried_cm-1": {"50%": 84, "90%": 244}, "percent_of_heat_by_frequency_cm-1": {"0 to 50": 22, "50 to 100": 35, "100 to 150": 19, "150 to 200": 9, "200 to 250": 6, "250 to 300": 4, "300 to 350": 2, "over 350": 3}, "percent_of_heat_by_branch": {"1": 25, "2": 25, "3": 22, "4": 8, "5": 5, "6": 3, "7 to 18": 11}, "modes_that_carry_the_most_heat": [{"branch": 3, "at": "q = (0, 0, 1/17)", "equivalent_wavevectors": 2, "frequency_cm-1": 51, "speed_km_per_s": 8.1, "lifetime_ps": 82, "percent_of_heat": 2.8}, {"branch": 1, "at": "q = (0, 0, 1/17)", "equivalent_wavevectors": 2, "frequency_cm-1": 22, "speed_km_per_s": 3.5, "lifetime_ps": 370, "percent_of_heat": 2.5}, {"branch": 2, "at": "q = (0, 0, 1/17)", "equivalent_wavevectors": 2, "frequency_cm-1": 23, "speed_km_per_s": 3.7, "lifetime_ps": 340, "percent_of_heat": 2.4}, {"branch": 2, "at": "q = (0, 1/7, 0)", "equivalent_wavevectors": 2, "frequency_cm-1": 25, "speed_km_per_s": 3.4, "lifetime_ps": 300, "percent_of_heat": 2.2}, {"branch": 2, "at": "q = (1/7, 0, 0)", "equivalent_wavevectors": 2, "frequency_cm-1": 26, "speed_km_per_s": 3.5, "lifetime_ps": 260, "percent_of_heat": 2.0}, {"branch": 1, "at": "q = (0, 1/7, 1/17)", "equivalent_wavevectors": 4, "frequency_cm-1": 28, "speed_km_per_s": 3.2, "lifetime_ps": 170, "percent_of_heat": 1.8}, {"branch": 1, "at": "q = (1/7, 0, 1/17)", "equivalent_wavevectors": 4, "frequency_cm-1": 27, "speed_km_per_s": 3.0, "lifetime_ps": 170, "percent_of_heat": 1.6}, {"branch": 1, "at": "q = (1/7, 1/7, 0)", "equivalent_wavevectors": 4, "frequency_cm-1": 35, "speed_km_per_s": 3.3, "lifetime_ps": 130, "percent_of_heat": 1.5}], "heat_capacity_weighted_anharmonic_linewidth_percent_of_frequency": 1.7, "cubic_forces_at_classical_thermal_displacements_percent_of_harmonic": 14, "four_phonon_percent_of_heat_carrying_phonons_scattering": 6, "tunnelling_percent_of_conductivity": 1}, "ground_state": {"method": "r²SCAN", "program": "dft", "energy_above_hull_meV_per_atom": 52, "magnetic_order": "none"}, "notes_on_the_results": {"notes": ["The conductivity would be 6% higher without four-phonon scattering, and 1% higher in the relaxation-time approximation.", "Our own correction for the longest sound waves, which phono3py's mesh samples poorly, gives 11% of the conductivity.", "A separate calculation of its harmonic spectrum, by frozen waves, found no imaginary mode at its own wavevectors.", "The remaining notes are on the crystal's structure and ground state.", "Another structure of this formula, one from the Materials Project in space group I4_1md, lies 15 meV per atom below the crystal."]}, "run_times": {"this_property": ["Drawing of randomly displaced supercells: 1 s on 4 vCPUs (AMD EPYC).", "r²SCAN single point, 158 runs: from 9 s (18 atoms, 18 k-points) to 38 s (30 atoms, 16 k-points) on 4 vCPUs, summing to 53 min.", "r²SCAN single point, 2 runs (30 atoms, 3×3×3 k-mesh): 17 to 18 s each on 16 vCPUs (AMD EPYC).", "r²SCAN DFPT permittivity and Born charges with their ground state (6 atoms, 128 k-points, 128-point k-mesh for the field's response in a reduced basis): 54 s on 4 vCPUs (AMD EPYC).", "phono3py and FourPhonon, phonon Boltzmann transport with three-phonon scattering and randomly sampled four-phonon processes, after a fit of force constants to given forces (6 atoms, 1,666 three-phonon q-points): 3.3 min on 16 vCPUs (AMD EPYC).", "Together these used 4.6 vCPU-hours."]}}